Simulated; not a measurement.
{"formula": "Zr6NbAl5", "space_group": "P2/m", "property": "optical response and colour of a metal", "method": {"name": "r²SCAN", "program": "dft", "known_error": "In our tests on 21 metals, its reflectance near 633 nm missed the measured one by 4 percentage points in the median, but by 19 to 28 in copper, TiN and AuAl₂, and in an earlier test by 38 in VN."}, "notes": ["The spectrum is that of independent particles, without local fields or spin–orbit coupling. The free electrons' damping isn't calculated, but taken as 0.1 eV. The transitions between bands are smeared by 0.1 eV, and their lifetimes, which would smooth peaks and dips, are left out.", "A reflectance is a flat surface's at normal incidence, and the colour is that of its mirror reflection in daylight. They and ε are means over polarisations. The film is free-standing and has that mean ε, and the sunlight is AM1.5G. The sphere is far smaller than the wavelength, and a value for a range is a mean over photon energy.", "The lowest plasmon is taken as the first energy at which ε₁ rises through zero with an ε₂ under 2, or under 5 if that zero is sharp. The strongest peak of energy loss can lie far higher. Over 8 eV ε₁ often grazes zero, so the plasmon can be many eV wide, and another zero could have counted. Its energy hasn't been tested against measurement."], "values": {"unscreened_plasma_energy_of_free_electrons_eV": 2.43, "least_unscreened_plasma_energy_over_polarisations_eV": 2.27, "polarisation_of_plasmon_and_onset": "in the direction in which the crystal conducts best", "lowest_plasmon_eV": 16.2, "interband_onset_eV": null, "reflectance_percent": {"450 nm": 53, "550 nm": 56, "633 nm": 58, "650 nm": 59}, "permittivity_at_633_nm": {"ε1": -1.3, "ε2": 26}, "interband_ε2": {"0.5 eV": 67, "0.75 eV": 53, "1 eV": 40, "1.25 eV": 38, "1.5 eV": 34, "2 eV": 25, "3 eV": 17, "5 eV": 9.0}, "plasmonic_quality_−ε1/ε2_at_633_nm": 0.05, "colour_CIELAB": {"L*": 80, "a*": 1, "b*": 3, "C*": 3}, "sunlight_absorbed_by_an_opaque_piece_percent": 41, "daylight_through_a_10_nm_film_percent": 20, "width_of_hyperbolic_range_eV": 0.0, "absorption_of_a_small_sphere_in_water_um2_per_um3": {"400 to 700 nm": 13, "700 to 1350 nm": 4.0}, "mean_interband_ε2_from_800_to_2500_nm": 45}, "structure": {"cell": {"a": 5.027, "b": 6.297, "c": 7.44, "beta": 97.23}, "sites": [["Zr", "2i", 0, 0.2563, 0], ["Zr", "4o", 0.3463, 0.2504, 0.6673], ["Nb", "1d", 0.5, 0, 0], ["Al", "1e", 0.5, 0.5, 0], ["Al", "2m", 0.1578, 0, 0.3235], ["Al", "2n", 0.1553, 0.5, 0.3413]], "relaxed_in": "r²SCAN", "starting_structure": "a calculated one from the Alexandria database"}, "ground_state": {"method": "r²SCAN", "program": "dft", "energy_above_hull_meV_per_atom": 89, "magnetic_order": "none"}, "notes_on_the_results": {"notes": ["The free electrons' plasma energy is 2.43 eV (2.6 perpendicular to the ab plane, 2.4 along b and 2.3 along a). The plasmon is given for light polarised in the direction in which the crystal conducts best. That polarisation's ε₁ first rises through zero at 0.39 eV, but with an ε₂ of 87 that is too damped to count as a plasmon. The lowest zero that is sharp, or has little loss, is the plasmon at 16.20 eV.", "For light polarised in the direction in which the crystal conducts best, the ε₂ of the transitions between bands is already over 1 at 0.3 eV, the lowest energy that is looked at, so no onset is given. A clear window, in which it stays under 1 just above the plasmon, is looked for only where the plasmon lies under 5 eV.", "The absorption of a small sphere of it in water has no strong, clear peak between 0.5 and 5 eV, but rises to 60 μm² per μm³ by 5 eV. The sphere's plasmon needs ε₁ near −3.5 and a small ε₂.", "From 2.09 eV to 2.91 eV, ε₁ is negative for one polarisation and positive for another, and that is the widest of several such stretches. But to count as hyperbolic it has to be larger in size than ε₂ in both, and no such range is 0.05 eV wide. Within that stretch it comes nearest at 2.64 eV, where ε is −3.4 + 17i at 45° from c and 1.4 + 19i at 38° from a."]}, "run_times": {"this_property": ["r²SCAN single point with independent-particle optics (12 atoms, 270 k-points, 135-point k-mesh for the optics, 154 bands, k·p interpolation between the k-points): 35 s on 16 vCPUs (AMD EPYC)."]}}